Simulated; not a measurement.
{"formula": "C2H6Zn", "space_group": "P2_1/c", "property": "refractive index and optical absorption", "method": {"name": "r²SCAN+rVV10 by independent particles, moved to HSE06's gap, without excitons, local fields, phonons or spin–orbit coupling", "program": "dft", "known_error": "In our tests on three crystals of molecules or rare-gas atoms the refractive index was 6 to 9% too high, partly because their relaxed cells are denser than the measured ones."}, "notes": ["The onsets rest on HSE06's gap, which is too narrow in such crystals, and leave out excitons, which lower a real edge and so take back much of that error, or reverse it. In our two tests, that gap lay 0.3 and 0.4 eV above the measured edge of absorption.", "Coordinates of k are in the reciprocal axes of the conventional cell.", "The remaining notes are on the crystal's structure and ground state.", "In a crystal of molecules, the gap in r²SCAN+rVV10 was typically 35 to 45% narrower than by G₀W₀ in our tests."], "structure": {"cell": {"a": 7.464, "b": 7.016, "c": 7.909, "beta": 127.13}, "sites": [["Zn", "4e", 0.2494, 0.0939, 0.2624], ["C", "4e", 0.065, 0.6115, 0.7423], ["C", "4e", 0.4287, 0.2001, 0.7761], ["H", "4e", 0.0804, 0.741, 0.6748], ["H", "4e", 0.1118, 0.0682, 0.8558], ["H", "4e", 0.1139, 0.6478, 0.8996], ["H", "4e", 0.3177, 0.0838, 0.6738], ["H", "4e", 0.4534, 0.6432, 0.5636], ["H", "4e", 0.5246, 0.2523, 0.2206]], "relaxed_in": "r²SCAN+rVV10", "starting_structure": "a measured one from the Crystallography Open Database"}, "values": {"refractive_index_at_long_wavelengths": 1.7, "electronic_permittivity": 2.9, "refractive_index_at_589_nm": 1.73, "refractive_index_at_589_nm_by_polarisation": {"perpendicular to the ab plane": 1.67, "along a": 1.76, "along b": 1.77}, "birefringence_at_long_wavelengths": 0.087, "birefringence_at_589_nm": 0.098, "abbe_number": 34, "onset_of_direct_absorption_at_1_per_μm_eV": 5.68, "onset_above_band_gap_eV": 0.21, "onset_of_direct_absorption_at_10_per_μm_eV": 5.88, "direct_absorption_at_589_nm_per_μm": 0, "efficiency_of_an_ideal_solar_cell_0.5_μm_thick_by_direct_absorption_percent": 0.0}, "ground_state": {"method": "r²SCAN+rVV10", "program": "dft", "energy_above_hull_meV_per_atom": 157, "magnetic_order": "none"}, "notes_on_the_results": {"notes": ["Every transition is moved up by 0.82 eV, which makes the least direct gap 5.64 eV, as in HSE06. The band gap in HSE06 is 5.46 eV, and without phonons nothing is absorbed between the two.", "The transition across r²SCAN+rVV10's least direct gap, at a point near k = (0.29, 0.07, 0.08), is weak: its Kane energy 2|p|²/m is 0.09 eV, as a mean over polarisations. The first transition at that point whose mean Kane energy is 1 eV or more lies 0.31 eV higher.", "Some polarisation reaches 1 per μm at 5.66 eV, and at 5.96 eV all of them do, a spread of 0.30 eV. The first polarisation lies along a and the last perpendicular to the ab plane, 88° apart.", "Up to 13 eV, the mean ε₂, smoothed by 0.1 eV, has peaks of 3.8 at 6.5 eV, 4.2 at 7.6 eV and 3.0 at 11.1 eV.", "The remaining notes are on the crystal's structure and ground state.", "Its volume ends 14% smaller and its cell's b ends 6% shorter than in the measured structure from which it began. The calculation leaves out thermal and zero-point expansion."]}, "run_times": {"this_property": ["HSE06 single point with band energies (36 atoms, 20 k-points, bands at 8 k-points): 35 s on 16 vCPUs (Intel Xeon).", "r²SCAN+rVV10 single point with independent-particle optics (36 atoms, 48 k-points, 24-point k-mesh for the optics, 136 bands, k·p interpolation between the k-points): 25 s on 16 vCPUs (Intel Xeon).", "r²SCAN+rVV10 single point with independent-particle optics (36 atoms, 48 k-points, 1 k-point for the optics, 58 empty bands): 27 s on 16 vCPUs (Intel Xeon).", "Together these used 23 vCPU-minutes."]}}